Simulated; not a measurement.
{"kind": "a ferroelectric domain wall's energy and its barrier to moving", "material": "BN", "phase": "wurtzite (P6₃mc), whose non-polar parent has flat hexagonal layers. That phase is assumed, and needn't be the stable one, nor switch in practice", "condition": "a bulk crystal strained across its polar axis, by −2% in both directions, with c relaxed, as in a film", "wall": "180° wall on (10-10), the zigzag inversion boundary IDB*", "method": "Plane-wave PAW DFT at 0 K, with no applied field and no zero-point energy, in our DFT code, whose builds are named with the runs below. The main method is r²SCAN+rVV10, on whose forces the structures were relaxed. The periodic cell has 36 sites and two walls, and is 19 Å long. Its first two vectors are the single domain's, and its third was free, under that domain's own stress, so that the energies are enthalpies. The two domains were joined at a plane and relaxed, from 3 starts. The learned potential PET-MAD then relaxed 15 shaken or shifted copies of one wall, and found no other low form that passed our tests. The step is a climbing elastic band of 7 images, on which one wall moves by 2.16 Å to its next like place, everywhere at once. PET-MAD relaxed 4 starting paths, and DFT 1 of them, with steps that the potential proposed. All that was done again in r²SCAN and PBEsol, each from its own relaxed crystal. The values in LDA and HSE06 are single points on the main method's structures, stretched to each one's own lattice, which tend to agree better than separate relaxations would. Our DFT code's energies are on a 5×7×1 k-mesh through Γ, where the relaxations had it shifted, at a cutoff of 540 eV (510 in HSE06). Its search for lower electronic states was on for each of those points, which were closed shells, without spin. A real wall moves far more easily, by small nuclei and with the help of heat.", "numerical_checks": "In a few early wurtzites and PbTiO₃, VASP's wall energies and barriers on the same structures lay within 3% of these. In 19 walls a search three times as wide changed no energy by over 0.1%, and lowered no barrier by over 3.4 mJ/m² (7%). In short cells of 17 wurtzites and PbTiO₃ the RPA's wall energies lay 3 to 14% over r²SCAN's, and its barriers within 9%. In AgI, CuI and CuBr its energies were 25 to 290% higher, and its barriers up to 41%. In nine fluorites its energies lay within 3%, but for the Pbca wall's, which were about 10 mJ/m² (35 to 71%) lower, and its barriers were up to 54% higher. In longer cells GaN's values moved by under 1%, and the energy and barrier of PbTiO₃'s 90° wall by 1.5 and 11%.", "series": ["The 180° wall on (10-10), the zigzag inversion boundary IDB*, in bulk BN that is strained across its polar axis, changing the biaxial strain"], "lab_check": "No measured barrier or binding energy was found, nor any directly measured wall energy, so those are unchecked. The main method met five of six marks on walls' structure and gap, which were set beforehand. At GaN's (10-10) wall one domain's Ga layers lie 7.5 pm along c from the other's N layers, against a measured 8 ± 1 (7% less), and the wall expands by 4.7 pm, against 0 ± 4, which is the miss (1.7% of the planes' spacing; Labat et al., doi:10.1021/acsnano.5b03857). That plane is lower than (11-20), as is seen. The gap there is unchanged within 0.4%, where luminescence suggests a fall of 0.55% (arXiv:1607.04036). That met its mark only barely, so small changes of a gap shouldn't be trusted. In GaN with 31% Sc, the steps between facing columns are 2% larger for the metals, and 15% smaller for N, than those imaged in a film that its authors modelled at that share (arXiv:2312.08645).", "doubts": ["Some of these results are doubtful; see the notes after them."], "wall_energy_mJ_per_m2": {"r²SCAN+rVV10": 908.7, "r²SCAN": 883.6, "PBEsol": 902.2, "LDA": 955.4, "HSE06": 905.5}, "barrier_to_one_step_mJ_per_m2": {"r²SCAN+rVV10": 1675.4, "r²SCAN": 1668.5, "PBEsol": 1666.7, "LDA": 1748.4, "HSE06": 1771.5}, "agreement": "The methods agree on the sign of the wall's energy, and span 8% of the largest value. The methods agree on the sign of the barrier, and span 6% of the largest value.", "frame": "The wall lies in the xy plane, with the domain A above it and B below, and a step moves it upwards, so that B grows. From the non-polar parent, A's cations are shifted against its anions towards +x, and B's towards −x, and at a 90° wall both towards +z as well. A row is a line of atoms along x.", "in_r²SCAN+rVV10": {"single_domain": {"lattice_Å": {"a": 2.491, "c": 4.214}, "tensile_stress_GPa": {"a": -24.4, "c": 0.0}, "change_of_polarisation_as_the_wall_passes_by_Berry_phases_µC_per_cm2": 440.2}, "expansion_across_the_wall_pm": 2, "offset_of_A's_cation_lattice_from_B's_along_x_and_y_pm": [68, 0], "rows_across_the_wall": {"columns": "element, height above the wall (Å), shift along x (Å) from the middle of its three anions in the basal plane and the two along c", "rows": ["B -3.6 -0.530", "B -2.9 -0.534", "B -1.4 -0.540", "B -0.7 -0.459", "B 0.7 0.459", "B 1.4 0.540", "B 2.9 0.534", "B 3.6 0.529", "B 5.0 0.531"]}, "bonds_and_charges": {"about": "An ion's neighbours are the counter-ions within 1.27 times the mean of its three shortest bonds.", "in_a_domain": {"B": {"ions_by_number_of_neighbours": {"4": 2}, "shortest_mean_longest_bond_Å": [1.533, 1.544, 1.576], "least_and_most_Bader_charge": [2.28, 2.28]}, "N": {"least_and_most_Bader_charge": [-2.28, -2.27]}}, "within_2.9_Å_of_the_wall": {"B": {"ions_by_number_of_neighbours": {"4": 6}, "shortest_mean_longest_bond_Å": [1.516, 1.539, 1.576], "least_and_most_Bader_charge": [2.27, 2.29]}, "N": {"least_and_most_Bader_charge": [-2.29, -2.27]}}, "the_same_at_the_top_of_the_step": {"B": {"ions_by_number_of_neighbours": {"3": 1, "4": 4}, "shortest_mean_longest_bond_Å": [1.466, 1.524, 1.628], "least_and_most_Bader_charge": [2.28, 2.31]}, "N": {"least_and_most_Bader_charge": [-2.36, -2.24]}}}, "step": {"wall's_area_in_the_cell_Å2": 10.5, "images'_energies_meV": [0, 43, 608, 1097, 905, 907, 1098, 463, 0], "share_of_the_step's_dipole_by_formal_charges": [0.0, 0.02, 0.15, 0.32, 0.45, 0.55, 0.68, 0.88, 1.0], "furthest_move": "B, by 0.66 Å", "order": "The cell's 2 moving rows go one after another.", "field_that_would_tilt_every_image_below_the_start_to_first_order_MV_per_cm": 66.0}}, "in_r²SCAN": {"lattice_Å": {"a": 2.493, "c": 4.217}, "tensile_stress_GPa": {"a": -24.2, "c": 0.0}, "change_of_polarisation_as_the_wall_passes_by_Berry_phases_µC_per_cm2": 439.2}, "in_PBEsol": {"lattice_Å": {"a": 2.49, "c": 4.213}, "tensile_stress_GPa": {"a": -23.7, "c": 0.0}, "change_of_polarisation_as_the_wall_passes_by_Berry_phases_µC_per_cm2": 441.7}, "band_edges": {"about": "On the k-mesh, with the potentials lined up in the middles of the domains.", "r²SCAN+rVV10": {"gap_of_a_single_domain_eV": 5.71, "gap_of_the_cell_with_walls_eV": 5.658, "shifts_of_its_valence_and_conduction_edges_eV": [0.0, -0.05]}, "HSE06": {"gap_of_a_single_domain_eV": 6.546, "gap_of_the_cell_with_walls_eV": 6.496, "shifts_of_its_valence_and_conduction_edges_eV": [0.0, -0.05]}}, "structure_in_r²SCAN+rVV10": {"about": "The atoms within 5.5 Å of the plane where the domains were joined, in Å.", "cell": [[4.214, 0.0, 0.0], [0.0, 2.491, 0.0], [0.0, 1.245, 19.456]], "atoms": ["B 1.760 1.246 -5.040", "N 0.183 1.246 -5.041", "B -0.347 1.246 -3.600", "N 2.290 1.246 -3.599", "B 1.758 0.000 -2.884", "N 0.182 0.000 -2.883", "B -0.350 0.000 -1.433", "N 2.301 0.000 -1.438", "B 1.760 1.246 -0.761", "N 0.189 1.246 -0.759", "B 0.328 1.246 0.771", "N 1.898 1.246 0.768", "B 2.438 2.491 1.443", "N -0.213 2.491 1.448", "B 0.330 2.491 2.893", "N 1.905 2.491 2.892", "B 2.434 1.246 3.610", "N -0.202 1.246 3.609", "B 0.329 1.246 5.049", "N 1.905 1.246 5.050"]}, "notes_on_the_results": {"doubts": ["In r²SCAN+rVV10: The band didn't fully converge, and the largest force at its top is 0.07 eV/Å.", "In r²SCAN: The band didn't fully converge, and the largest force at its top is 0.04 eV/Å.", "In PBEsol: The band didn't fully converge, and the largest force at its top is 0.06 eV/Å."]}, "run_times": ["r²SCAN+rVV10 relaxation of the unit cell in our DFT code, with starts or steps proposed by the learned potential PET-MAD, and its Berry phases, 2 runs (4 atoms): 26 to 35 s each on 8 vCPUs (AMD EPYC).", "r²SCAN+rVV10 relaxations and elastic bands of a clean wall in our DFT code, with starts or steps proposed by the learned potential PET-MAD (36 atoms): 331 s on 16 vCPUs (AMD EPYC).", "r²SCAN+rVV10 elastic band in our DFT code, repeated with more images, with starts or steps proposed by the learned potential PET-MAD (36 atoms): 332 s on 16 vCPUs (AMD EPYC).", "r²SCAN+rVV10 single points in our DFT code, with a search for lower electronic states (36 atoms): 15 s on 16 vCPUs (AMD EPYC).", "LDA relaxation of the unit cell in our DFT code, with starts or steps proposed by the learned potential PET-MAD, and its Berry phases, 2 runs (4 atoms): 17 to 23 s each on 8 vCPUs (AMD EPYC).", "LDA single points in our DFT code, with a search for lower electronic states (36 atoms): 13 s on 16 vCPUs (AMD EPYC).", "HSE06 relaxation of the unit cell in our DFT code, with starts or steps proposed by the learned potential PET-MAD, 2 runs (4 atoms): 23 s each on 8 vCPUs (AMD EPYC).", "HSE06 single points in our DFT code, with a search for lower electronic states (36 atoms): 17 s on one H200.", "r²SCAN relaxation of the unit cell in our DFT code, with starts or steps proposed by the learned potential PET-MAD, and its Berry phases, 2 runs (4 atoms): 27 to 36 s each on 8 vCPUs (AMD EPYC).", "r²SCAN relaxations and elastic bands of a clean wall in our DFT code, with starts or steps proposed by the learned potential PET-MAD (36 atoms): 334 s on 16 vCPUs (AMD EPYC).", "r²SCAN single points in our DFT code, with a search for lower electronic states (36 atoms): 20 s on 16 vCPUs (AMD EPYC).", "PBEsol relaxation of the unit cell in our DFT code, with starts or steps proposed by the learned potential PET-MAD, and its Berry phases, 2 runs (4 atoms): 21 to 28 s each on 8 vCPUs (AMD EPYC).", "PBEsol relaxations and elastic bands of a clean wall in our DFT code, with starts or steps proposed by the learned potential PET-MAD (36 atoms): 398 s on 16 vCPUs (AMD EPYC).", "PBEsol single points in our DFT code, with a search for lower electronic states (36 atoms): 19 s on 16 vCPUs (AMD EPYC)."]}